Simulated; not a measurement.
{"formula": "BaLu2F8", "space_group": "C2/m", "property": "refractive index and optical absorption", "method": {"name": "r²SCAN by independent particles, moved to HSE06's gap, without excitons, local fields, phonons or spin–orbit coupling", "program": "dft", "known_error": "In our tests on 54 crystals with direct gaps over 1.2 eV, it missed the refractive index measured below the gap by 3% on average, while Abbe numbers were about a quarter too high, and absorption near the edge was often only half the measured."}, "notes": ["r²SCAN puts lutetium's filled 4f level too high, so it may form the valence top here or mix into it, where a real crystal's doesn't.", "The onsets rest on HSE06's gap, which is too narrow in such halides, and leave out excitons, which lower a real edge and so take back part of that error. In our tests on five, that gap lay from 1.5 eV under the measured edge of absorption to 0.3 above it.", "The remaining notes are on the crystal's structure and ground state.", "r²SCAN puts Lu's filled 4f levels above fluorine's 2p band, so a fluoride's gap can be too narrow in r²SCAN. In our tests two Lu fluorides' gaps lay 1.2 to 1.3 eV under those with Y in place of Lu, against 0.2 to 0.3 in HSE06.", "The gap of a halide in r²SCAN is typically 25 to 35% too narrow, by our tests."], "values": {"refractive_index_at_long_wavelengths": 1.56, "electronic_permittivity": 2.44, "refractive_index_at_589_nm": 1.57, "refractive_index_at_589_nm_by_polarisation": {"at 40° from c": 1.56, "at 31° from a": 1.57, "along b": 1.58}, "birefringence_at_long_wavelengths": 0.015, "birefringence_at_589_nm": 0.016, "abbe_number": 110, "onset_of_direct_absorption_at_1_per_μm_eV": 9.82, "onset_above_band_gap_eV": 0.37, "onset_of_direct_absorption_at_10_per_μm_eV": 10.24, "direct_absorption_at_589_nm_per_μm": 0, "efficiency_of_an_ideal_solar_cell_0.5_μm_thick_by_direct_absorption_percent": 0.0}, "structure": {"cell": {"a": 6.879, "b": 10.368, "c": 4.218, "beta": 99.39}, "sites": [["Ba", "2a", 0, 0, 0], ["Lu", "4h", 0, 0.3243, 0.5], ["F", "4g", 0, 0.2621, 0], ["F", "4i", 0.3949, 0, 0.2253], ["F", "8j", 0.1877, 0.1408, 0.5612]], "relaxed_in": "r²SCAN", "starting_structure": "a calculated one, made by putting other elements into a structure from the Materials Project or the Crystallography Open Database and relaxing it with the learned potential PET-OMat"}, "ground_state": {"method": "r²SCAN", "program": "dft", "energy_above_hull_meV_per_atom": 0, "magnetic_order": "none"}, "notes_on_the_results": {"notes": ["Every transition is moved up by 1.85 eV, which makes the least direct gap 9.60 eV, as in HSE06. The band gap in HSE06 is 9.45 eV, and without phonons nothing is absorbed between the two.", "The transition across r²SCAN's least direct gap, at Γ, is weak: its Kane energy 2|p|²/m is 0.20 eV, as a mean over polarisations. That is summed over the 2 transitions within about 0.03 eV of the lowest. The first transition at that point whose mean Kane energy is 1 eV or more lies 0.20 eV higher.", "Some polarisation reaches 1 per μm at 9.76 eV, and at 10.12 eV all of them do, a spread of 0.36 eV. The first polarisation lies at 25° from c and the last at 46° from a, 78° apart.", "Up to 17 eV, the mean ε₂, smoothed by 0.1 eV, has a peak of 4.4 at 13.6 eV."]}, "run_times": {"this_property": ["HSE06 single point with band energies (11 atoms, 36 k-points, bands at 6 k-points): 17 s on 16 vCPUs (Intel Xeon).", "r²SCAN single point with independent-particle optics (11 atoms, 128 k-points, 113 bands, k·p interpolation between the k-points): 1.9 min on 4 vCPUs (Intel Xeon).", "r²SCAN single point with independent-particle optics (11 atoms, 128 k-points, 1 k-point for the optics, 42 empty bands): 46 s on 4 vCPUs (Intel Xeon).", "Together these used 15 vCPU-minutes."]}}